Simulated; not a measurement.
{"formula": "Li2BaZn2Si2", "space_group": "R-3m", "property": "optical response and colour of a metal", "method": {"name": "r²SCAN", "program": "dft", "known_error": "In our tests on 21 metals, its reflectance near 633 nm missed the measured one by 4 percentage points in the median, but by 19 to 28 in copper, TiN and AuAl₂, and in an earlier test by 38 in VN."}, "notes": ["The spectrum is that of independent particles, without local fields or spin–orbit coupling. The free electrons' damping isn't calculated, but taken as 0.1 eV. The transitions between bands are smeared by 0.1 eV, and their lifetimes, which would smooth peaks and dips, are left out.", "A reflectance is a flat surface's at normal incidence, and the colour is that of its mirror reflection in daylight. They and ε are means over polarisations. The film is free-standing and has that mean ε, and the sunlight is AM1.5G. The sphere is far smaller than the wavelength, and a value for a range is a mean over photon energy. The dip is the lowest clear local minimum from 390 to 750 nm, and its place is only rough.", "The lowest plasmon is taken as the first energy at which ε₁ rises through zero with an ε₂ under 2, or under 5 if that zero is sharp. The strongest peak of energy loss can lie far higher. Over 8 eV ε₁ often grazes zero, so the plasmon can be many eV wide, and another zero could have counted. Its energy hasn't been tested against measurement."], "structure": {"cell": {"a": 4.266, "c": 26.729}, "sites": [["Li", "6c", 0, 0, 0.1407], ["Ba", "3a", 0, 0, 0], ["Zn", "6c", 0, 0, 0.4322], ["Si", "6c", 0, 0, 0.2427]], "relaxed_in": "r²SCAN", "starting_structure": "a guess, made by putting other elements into another crystal's structure, and relaxing or resizing it with learned potentials"}, "values": {"unscreened_plasma_energy_of_free_electrons_eV": 2.89, "least_unscreened_plasma_energy_over_polarisations_eV": 2.06, "polarisation_of_plasmon_and_onset": "across c", "lowest_plasmon_eV": 11.75, "interband_onset_eV": null, "reflectance_percent": {"450 nm": 39, "550 nm": 33, "633 nm": 33, "650 nm": 33}, "permittivity_at_633_nm": {"ε1": 6.7, "ε2": 8.4}, "dip_in_reflectance": {"wavelength_nm": 650, "reflectance_percent": 33}, "interband_ε2": {"0.5 eV": 6.2, "0.75 eV": 11, "1 eV": 9.6, "1.25 eV": 11, "1.5 eV": 11, "2 eV": 8.1, "3 eV": 15, "5 eV": 7.9}, "colour_CIELAB": {"L*": 65, "a*": 3, "b*": -6, "C*": 7}, "sunlight_absorbed_by_an_opaque_piece_percent": 61, "daylight_through_a_10_nm_film_percent": 43, "width_of_hyperbolic_range_eV": 0.0, "absorption_of_a_small_sphere_in_water_um2_per_um3": {"400 to 700 nm": 10, "700 to 1350 nm": 6.8}, "mean_interband_ε2_from_800_to_2500_nm": 10}, "ground_state": {"method": "r²SCAN", "program": "dft", "energy_above_hull_meV_per_atom": 0, "magnetic_order": "none"}, "notes_on_the_results": {"notes": ["The free electrons' plasma energy is 2.89 eV (3.2 across c and 2.1 along c). The plasmon is given for light polarised across c, where the crystal conducts best. That polarisation's ε₁ first rises through zero at 0.72 eV, but with an ε₂ of 16 that is too damped to count as a plasmon. The lowest zero that is sharp, or has little loss, is the plasmon at 11.75 eV.", "Up to 8 eV, the mean ε₂ of the transitions between bands has local peaks of 12 at 0.8 eV and 18 at 3.4 eV. For light polarised across c, the ε₂ of the transitions between bands is already over 1 at 0.3 eV, the lowest energy that is looked at, so no onset is given. A clear window, in which it stays under 1 just above the plasmon, is looked for only where the plasmon lies under 5 eV.", "At 633 nm, depending on the polarisation, it reflects 31% across c and 39% along c, a contrast of 8 points.", "The absorption of a small sphere of it in water has no strong, clear peak between 0.5 and 5 eV, but rises to 66 μm² per μm³ by 5 eV. The sphere's plasmon needs ε₁ near −3.5 and a small ε₂.", "From 3.45 eV to 4.75 eV, ε₁ is negative for one polarisation and positive for another, and that is the widest of several such stretches. But to count as hyperbolic it has to be larger in size than ε₂ in both, and no such range is 0.05 eV wide. Within that stretch it comes nearest at 4.40 eV, where ε is −6.0 + 8.9i across c and 5.7 + 10i along c."]}, "run_times": {"this_property": ["r²SCAN single point with independent-particle optics (7 atoms, 400 k-points, 71 bands, k·p interpolation between the k-points): 31 s on 4 vCPUs (Intel Xeon)."]}}